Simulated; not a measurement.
{"formula": "ZnFeSiO4", "space_group": "Cmcm", "property": "electric field gradients and quadrupole couplings", "method": {"name": "r²SCAN+U (U = 2.5 eV on Fe)", "program": "dft", "known_error": "In our tests on 74 crystals, none a known magnet or with a U, 83 quadrupole couplings lay typically 10% from the measured ones, but small ones can be far off, and in four salts with nearly degenerate d orbitals Fe's Mössbauer splittings were mostly 1.6 to 3 times too large."}, "notes": ["The gradients are for atoms at rest. Vzz is the tensor's principal value of largest size. A coupling is the size of eQVzz/h, for the isotope's tabulated quadrupole moment Q (Stone, IAEA, INDC(NDS)-0833, 2021). A site's number counts its element's sites in the structure's order.", "The gradients are those of the magnetic state, whose order, uneven filling of the orbitals or slight distortion can give a site a gradient or an asymmetry that the structure's symmetry forbids. Where it makes a site's atoms differ, the largest is given. An NQR line leaves out the hyperfine field of that order, which would split it.", "The remaining notes are on the crystal's structure and ground state.", "In our tests on oxides, the gap in r²SCAN with a U missed measured ones by 0.5 eV on average, and was about as often too wide as too narrow.", "r²SCAN+U can choose the wrong magnetic order, or give one to a crystal that really has none."], "caution": "Some of these results are doubtful; see the notes after them.", "values": {"sites": {"Zn": {"Vzz_1e21_V_per_m2": 7.36, "asymmetry": 0.96, "Vzz_axis": "along a", "isotope": "67Zn", "quadrupole_coupling_size_MHz": 21.7, "highest_NQR_line_MHz": 5.78}, "Fe": {"Vzz_1e21_V_per_m2": 16.2, "asymmetry": 0.49}, "Si": {"Vzz_1e21_V_per_m2": 0.78, "asymmetry": 0.31}, "O1": {"Vzz_1e21_V_per_m2": -7.27, "asymmetry": 0.58, "isotope": "17O", "quadrupole_coupling_size_MHz": 4.5, "highest_NQR_line_MHz": 1.28}, "O2": {"Vzz_1e21_V_per_m2": -4.2, "asymmetry": 0.93, "isotope": "17O", "quadrupole_coupling_size_MHz": 2.6, "highest_NQR_line_MHz": 0.695}}}, "structure": {"cell": {"a": 5.743, "b": 8.568, "c": 6.085}, "sites": [["Zn", "4c", 0, 0.3377, 0.25], ["Fe", "4a", 0, 0, 0], ["Si", "4c", 0, 0.6487, 0.25], ["O", "8f", 0, 0.24, 0.5335], ["O", "8g", 0.2234, 0.5276, 0.25]], "relaxed_in": "r²SCAN+U (U = 2.5 eV on Fe)", "starting_structure": "a calculated one from the Alexandria database"}, "ground_state": {"method": "r²SCAN+U", "program": "dft", "energy_above_hull_meV_per_atom": 33, "magnetic_order": "antiferromagnetic"}, "notes_on_the_results": {"notes": ["Where the asymmetry is near 1, Vzz's sign and axis say little.", "The remaining notes are on the crystal's structure and ground state.", "In rougher runs, whose k-points may differ, another magnetic order lies only 1.7 meV per Fe above the one that is given, and has a gap in r²SCAN+U that is about 0.4 eV narrower.", "The electrons with a U may settle in several states, and this is the lowest that a search found in this cell."]}, "run_times": {"this_property": ["r²SCAN+U single point with electric field gradients (14 atoms, 294 k-points, spin-polarised): 24 s on 16 vCPUs (AMD EPYC)."]}}